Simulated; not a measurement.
{"formula": "KZnP", "space_group": "P6_3/mmc", "property": "barrier to an atom's migration", "of": {"atom": "P", "mechanism": "interstitial", "path": "the easiest"}, "method": {"name": "HSE06 in a supercell, on paths from nudged elastic bands in the learned potential PET-MAD", "program": "The DFT code, with UPET 0.3.1 and ASE 3.30 for the paths", "known_error": "In our tests on 21 barriers of charged defects in insulators, nearly all of them vacancies, HSE06 missed the measured one by 0.16 eV on average and was too low in 17, where r²SCAN missed by 0.13 eV; none of those defects was neutral."}, "notes": ["The barrier is the least energy, above the lowest form of one isolated interstitial, at which the hops that were found join into an endless path. The energy to make the interstitial, its binding to other defects, and zero-point motion are left out.", "The supercell has 54 atoms and repeats every 12.2 Å, with the crystal's lattice held. The supercell is neutral, but its interstitial may pass charge to the crystal's bands, and a real one may be charged. The lattice is r²SCAN's, and HSE06's own could give another barrier.", "The potential's own figures, the hops' lengths and the size corrections come from structures that the learned potential PET-MAD relaxed and DFT didn't. The potential was trained on r²SCAN.", "Each energy has its own size correction, for the strain between the defect and its periodic copies, which the potential finds in a cell of 324 atoms.", "HSE06 samples the supercell's whole zone with one special k-point.", "For such a defect a potential can be much farther from DFT than for a simple ion in a salt.", "The search follows a limited number of forms and hops, and can miss a lower path.", "Fixed settings of the search for hops, unless a run says otherwise: BFGS relaxes the defect's forms to 0.015 eV/Å or for 150 steps, whichever comes first. Each hop is first relaxed halfway along, in up to 5 of the roomiest ways past the atoms in between. Only hops that may bear on a barrier, and a few more, get a band, by one of those ways. Another way gets one only if its middle lies below that band's top, so a lower way can be missed. A band starts with 5 to 9 images between its ends, and has springs of 1 eV/Å² and the improved tangent. FIRE moves it to 0.3 eV/Å or for 25 steps, and then, with its top image climbing and looser limits for the others, to 0.04 eV/Å or for 80 steps. A band that passes a resting place is split there. A top image that hasn't settled is then moved on its own, by BFGS. A hop is given up if its ends relax to other places, if over 0.12 eV/Å is left on its top image, or if an atom jumps over 2.2 Å between images. In a larger cell BFGS relaxes each form and saddle to 0.01 eV/Å or for 110 steps, with a saddle kept from moving along its unstable mode, or along its band if none is found. It counts as lost there if its fastest atom's distance to one of its 4 nearest neighbours changes by over 0.3 Å. Any band still running 120 minutes into the search is stopped, and so is any relaxation at 180 minutes.", "Fixed settings of the denser bands in PET-MAD: up to 12 hops that still have no saddle, and may decide the easiest path or the barrier that was asked for, get such bands from two starts, and keep the lower. Those have 7 to 35 images between their ends, whatever number the run has set, and springs of 5 eV/Å². FIRE moves them whole for up to 250 steps, and only then do their top images climb, by BFGS. They are given up 220 minutes into the search, and in this potential the search's other two limits on time are 180 minutes longer than usual.", "Fixed settings of DFT's correction of a hop: it takes up to 10 quasi-Newton steps, which start from the potential's force constants and move no atom over 0.2 Å. They end once the next is predicted to change the energy by under 0.02 eV, or 0.06 after the last that is allowed, and that change is added. A saddle whose first forces reach 0.15 eV/Å (rms) is also tested by a step off it, if any step is left. HSE06 takes its own such steps after the semilocal functional's, from that one's geometry and force constants wherever it has settled the cell.", "The remaining notes are on the crystal's structure and ground state.", "The gap in r²SCAN is typically 20 to 30% too narrow, by our tests."], "caution": "Some of these results are doubtful; see the notes after them.", "values": {"barrier_eV": 1.29, "path_crosses_the_crystal": "in all three directions", "hops_calculated_in_DFT": [{"between": "two like forms of the interstitial", "atoms_move_in_step": false, "atoms_move_by_Å": [3.69, 1.11, 1.11], "saddle_above_the_lowest_form_eV": 1.29}], "neighbours_of_the_atom_that_moves_farthest": {"at_the_limiting_saddle": "2 Zn at 2.53 Å and 2 K at 2.79 Å", "nearest_other_atom_there": "P at 2.69 Å", "nearest_Zn_there_had_they_not_moved": "2.79 Å"}, "size_correction_in_the_barrier_eV": 0.06, "by_the_learned_potential_alone": {"barrier_eV": 1.46, "energies_along_the_limiting_hop_without_size_correction_eV": [0.0, 0.34, 0.79, 1.39, 0.96, 0.71, 0.51, 0.24, 0.01], "limiting_hop_bows_by_Å": 0.0}}, "structure": {"cell": {"a": 4.061, "c": 10.148}, "sites": [["K", "2a", 0, 0, 0], ["Zn", "2c", "1/3", "2/3", 0.25], ["P", "2d", "1/3", "2/3", 0.75]], "relaxed_in": "r²SCAN", "starting_structure": "a measured one from the Crystallography Open Database"}, "ground_state": {"method": "r²SCAN", "program": "dft", "energy_above_hull_meV_per_atom": 0, "magnetic_order": "none"}, "notes_on_the_results": {"notes": ["As the potential relaxes it, without DFT, the interstitial is a pair of P atoms 2.22 Å apart, in place of one on a site of P.", "For comparison, r²SCAN by the DFT code puts the limiting saddle 1.21 eV above the same form of the interstitial, with the same correction for the cell's size, where HSE06 has 1.29.", "The supercell's net moment is 1.0 μB with the interstitial at rest, and 1.0 at the saddle, where the moving P has 0.4. Each was started from one pattern of spins, and other states of the spins or orbitals, which weren't searched, could shift the barrier.", "On the interstitial and the saddle as r²SCAN had relaxed them, HSE06 found forces of 0.07 and 0.04 eV/Å (rms), for which the change from relaxing, under 0.02 eV, was only estimated.", "Of 3 candidate hops, the potential has a finished band for each. With no correction for the cell's size, it has the limiting hop's top at 1.39 eV. The lowest hop that this calculation left to the potential is one in which 3 atoms move, but not in step, by 4.06, 1.11 and 1.11 Å, with its top at 1.90 eV.", "In the supercell the potential has 1.39 eV for the saddle that limits its own easiest path, and on the same structures, with no atom moved, a second potential, PET-OMat, has 1.26 eV."]}, "run_times": {"this_property": ["HSE06 single point, 3 runs: from 7 s (6 atoms, 50 k-points) to 2.8 min (55 atoms, 1 k-point, spin-polarised) on 16 vCPUs (Intel Xeon), summing to 4.3 min.", "r²SCAN single point, 6 runs: from 6 s (6 atoms, 50 k-points) to 1.7 min (55 atoms, 1 k-point, spin-polarised) on 4 vCPUs (Intel Xeon), summing to 6.0 min.", "The learned potential PET-MAD, relaxations and nudged elastic bands for an interstitial's hops, then single points of the smaller cell in PET-OMat (55 atoms, at least 3 paths, minima and saddles relaxed again with 325 atoms): 17 min on 16 vCPUs (Intel Xeon).", "The learned potential PET-MAD, finite-difference Hessian to precondition DFT's steps, 2 runs (55 atoms): 47 to 51 s each on 4 vCPUs (AMD EPYC).", "Together these used 6.3 vCPU-hours."]}}